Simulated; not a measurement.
{"formula": "Ag3Zn3Ga", "space_group": "P-1", "property": "orbital make-up of the electronic states", "method": {"name": "r²SCAN, with Löwdin's projections of the states", "program": "our DFT code", "known_error": "In our tests on 61 crystals, our DFT code and VASP agreed within 0.05 eV on a centre and 1 point on a share nine times in ten, but another choice of orbitals often changes a share by 10 to 60% of itself, and typically moves a centre by 0.1 eV, or by 0.3 for an early metal's d and 0.7 for a metal's p."}, "notes": ["Our DFT code projects the states on free atoms' orbitals, made orthogonal by Löwdin's method, and our own script averages over energy, so counts and shares are approximate.", "A shell's centre is the mean energy of the middle 80% of its filled states, over all its element's atoms, and its marks are the means around their 10% and 90% points. Its count includes its share of the bonds, so a formally empty shell has one too.", "In our tests against measurement (in arXiv:1505.05245 and arXiv:2007.11150), r²SCAN put the d states of Zn and Cd 1.6 to 3.2 eV too high.", "Energies are from the Fermi level, and states are counted down to −12 eV, or −17 for Zn 3d, Ga 4s and Ga 4p. A shell may have gaps between its marks, so its centre is a mean and needn't be a level. Weight in a distant band can pull a mark far out, and the centre too.", "Densities of states are of both spins, and are converged to about 5%, except beside narrow peaks and in dips. Those at the Fermi level are averaged over about 0.1 eV, so beside a steep edge they take in its tail."], "caution": "Some of these results are doubtful; see the notes after them.", "values": {"filled_shells": {"Ag 4d": {"electrons_per_atom": 9.9, "centre_eV": -5.1, "lower_mark_eV": -6.4, "upper_mark_eV": -3.9}, "Zn 3d": {"electrons_per_atom": 10.0, "centre_eV": -7.88, "lower_mark_eV": -8.4, "upper_mark_eV": -7.2}, "Ga 4s": {"electrons_per_atom": 1.4, "centre_eV": -6.76, "lower_mark_eV": -10.0, "upper_mark_eV": -2.0}, "Ga 4p": {"electrons_per_atom": 2.9, "centre_eV": -3.67, "lower_mark_eV": -8.0, "upper_mark_eV": -0.7}}, "states_at_the_fermi_level_per_eV_per_atom": 0.21, "mean_states_per_eV_per_atom_in_ranges_from_the_fermi_level": {"−1.5 to 0 eV": 0.27, "−0.3 to 0 eV": 0.21, "0 to 0.3 eV": 0.22, "0 to 1.5 eV": 0.24}, "shares_at_the_fermi_level_percent": {"Ga 4p": 20, "Ag 4d": 6, "Ga 4s": 4, "Zn 3d": 1, "the rest": 68}, "states_at_the_fermi_level_per_eV_per_atom_of_its_element": {"Ag 4d": 0.031, "Zn 3d": 0.005, "Ga 4s": 0.065, "Ga 4p": 0.3}}, "structure": {"cell": {"a": 4.908, "b": 6.602, "c": 7.712, "alpha": 74.45, "beta": 78.13, "gamma": 72.4}, "sites": [["Ag", "2i", 0.2061, 0.4602, 0.1124], ["Ag", "2i", 0.2518, 0.7705, 0.7735], ["Ag", "2i", 0.2799, 0.0274, 0.3907], ["Zn", "2i", 0.028, 0.1977, 0.7083], ["Zn", "2i", 0.2278, 0.0463, 0.0289], ["Zn", "2i", 0.4444, 0.3248, 0.7959], ["Ga", "2i", 0.306, 0.4183, 0.4592]], "relaxed_in": "r²SCAN", "starting_structure": "a calculated one from the Alexandria database"}, "ground_state": {"method": "r²SCAN", "program": "our DFT code", "energy_above_hull_meV_per_atom": 42, "magnetic_order": "none"}, "notes_on_the_results": {"notes": ["Within 1.5 eV of the Fermi level the density of states, per eV and atom and averaged over about 0.1 eV, is highest (0.33) at −1.35 eV. Within 1.5 eV of the Fermi level it is lowest (0.20) at −0.10 eV.", "The rest of the states lies in shells that aren't named, such as most elements' outer s, or in no orbital, as between the atoms. At the Fermi level it is so large that the named shells are a poor description. Most metals' empty p shells aren't projected on, so their neighbours' counts and shares take in part of that weight."]}, "run_times": {"this_property": ["Our DFT code, r²SCAN single point with density of states (14 atoms, 240 k-points, 1,386-point k-mesh for the density of states): 68 s on 16 vCPUs (AMD EPYC)."]}}